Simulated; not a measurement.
{"formula": "MgCuBi", "space_group": "F-43m", "property": "phonon-limited electrical resistivity", "method": {"name": "Harmonic phonons and their coupling to the electrons by linear response in r²SCAN, without spin–orbit coupling, and then the Boltzmann equation, whose result our own script scales to the converged plasma energy", "program": "dft", "known_error": "In our tests it gave 0.35 to 1.6 times the measured resistivities of 37 compounds, and typically 0.85 times."}, "notes": ["The mesh of phonons stands for a supercell 13 Å wide. The electrons' smearing of 0.4 eV, with which the phonons were calculated, can hide a weak charge-density wave. For the sums over the Fermi surface, the phonons and their coupling were interpolated onto a much denser mesh.", "The wire is a square one along an edge of the cubic cell, whose walls scatter every electron diffusely. Wires in other directions may differ: in our two tests on cubic metals, they gave up to 7% more in NiAl, and about twice as much in ReO₃.", "Spin–orbit coupling is left out, which may matter with Bi.", "In our tests on 20 superconductors, λ in r²SCAN was typically 1.5 times the value inferred from experiment."], "caution": "Some of these results are doubtful; see the notes after them.", "values": {"resistivity_300K_microohm_cm": 18, "resistivity_rise_300K_percent_per_K": 0.35, "resistivity_77K_microohm_cm": 3.4, "resistivity_of_8nm_wire_along_best_of_three_axes_300K_microohm_cm": 53, "current_weighted_mean_free_path_300K_nm": 21, "drude_lifetime_300K_fs": 25, "electronic_thermal_conductivity_by_wiedemann_franz_300K_W_per_m_K": 41, "plasma_energy_eV": 3.3, "root_mean_square_fermi_speed_1e6_m_per_s": 0.77, "states_of_both_spins_at_fermi_level_per_eV_per_atom": 0.15, "electron_phonon_coupling_lambda": 0.17, "transport_electron_phonon_coupling": 0.16, "phonon_energy_below_which_half_of_the_transport_coupling_lies_meV": 10, "phonon_energy_below_which_half_of_the_resistivity_at_77K_lies_meV": 9.1}, "structure": {"cell": {"a": 6.36}, "sites": [["Mg", "4a", 0, 0, 0], ["Cu", "4c", 0.25, 0.25, 0.25], ["Bi", "4b", 0.5, 0.5, 0.5]], "relaxed_in": "r²SCAN", "starting_structure": "a calculated one from the Materials Project"}, "ground_state": {"method": "r²SCAN", "program": "dft", "energy_above_hull_meV_per_atom": 29, "magnetic_order": "none"}, "notes_on_the_results": {"notes": ["In μΩ cm, the resistivity is 1207 times the transport coupling, λ_tr, over the square of the plasma energy in eV, times 0.98 for how fully 300 K excites the phonons, and times 1.00 for the rest: the current favours the states that scatter least, and the bands change within kT of the Fermi level. The rise with temperature and the value at 77 K are by Ziman's formula, which at 77 K lay 10 to 80% above the full Boltzmann equation in our tests.", "The mean free path isn't scaled to the converged plasma energy, and its convergence with the mesh for the Fermi surface wasn't checked. With an eighth of the points on the mesh for the Fermi surface, the resistivity comes out 2% higher, and the wire's differs by 1%. The full mesh's density of states is within 3% of the converged one. The phonons' own mesh wasn't refined. The phonons were calculated directly at none of the wavevectors that would double the primitive cell, so an instability there could be missed."]}, "run_times": {"this_property": ["r²SCAN single point (3 atoms, 5×5×5 k-mesh): 4 s on 4 vCPUs (AMD EPYC).", "r²SCAN relaxation, 2 runs (3 atoms, 2 steps): 7 s (9×9×9 k-mesh) and 13 s (15×15×15 k-mesh) on 4 vCPUs (AMD EPYC).", "r²SCAN DFPT electron–phonon coupling with its ground state, Boltzmann resistivity and Eliashberg equations (3 atoms, 9×9×9 k-mesh, 3×3×3 q-mesh, 22×22×22 fine k- and q-mesh): 4.4 min on 16 vCPUs (AMD EPYC).", "Together these used 72 vCPU-minutes."]}}